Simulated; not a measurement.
{"formula": "Ca2PtGa3", "space_group": "Cm", "property": "plasma frequency and Fermi velocity", "method": {"name": "r²SCAN", "program": "The DFT code and BoltzTraP2 26.3.1", "known_error": "In our tests on 28 metals, its plasma frequencies missed the measured ones by 13% in the median and were mostly too high, most of all in the magnets Fe and FeSn, at 1.7 and 2.6 times the measured."}, "notes": ["BoltzTraP2 interpolated the bands from 440 irreducible k-points. The sums over the Fermi surface are at 300 K, without spin–orbit coupling. The plasma frequency is Drude's, unscreened. All electrons are taken to have one mean free path λ, which isn't calculated. Correlations that make electrons heavier are left out."], "values": {"plasma_frequency_eV": 3.98, "rms_fermi_velocity_1e5_m_per_s": 6.37, "resistivity_times_mean_free_path_1e-16_ohm_m2": 21.4, "lowest_plasma_frequency_eV": 2.87, "highest_plasma_frequency_eV": 4.59, "resistivity_times_mean_free_path_along_best_axis_1e-16_ohm_m2": 15.5, "resistivity_times_mean_free_path_along_worst_axis_1e-16_ohm_m2": 35.3}, "structure": {"cell": {"a": 10.502, "b": 4.376, "c": 7.217, "beta": 131.93}, "sites": [["Ca", "2a", 0, 0, 0], ["Ca", "2a", 0.105, 0, 0.6039], ["Pt", "2a", 0.391, 0, 0.5897], ["Ga", "2a", 0.3839, 0, 0.2088], ["Ga", "2a", 0.7039, 0, 0.0068], ["Ga", "2a", 0.7248, 0, 0.4087]], "relaxed_in": "r²SCAN", "starting_structure": "a calculated one from the Alexandria database"}, "ground_state": {"method": "r²SCAN", "program": "dft", "energy_above_hull_meV_per_atom": 2, "magnetic_order": "none"}, "notes_on_the_results": {"notes": ["The plasma frequency is 4.59 eV along b, 4.28 at 3° from the normal to the bc plane and 2.87 at 3° from c, with a root mean square of 3.98. On their own k-mesh, these sums have 0.31 states per eV and atom at the Fermi level.", "The resistivity times λ is 15.5 × 10⁻¹⁶ Ω m² along b, 21.2 at 4° from the normal to the bc plane and 35.3 at 4° from c, with a harmonic mean of 21.4."]}, "run_times": {"this_property": ["r²SCAN single point with band energies (6 atoms, 360 k-points, bands at 163 k-points): 37 s on 4 vCPUs (AMD EPYC).", "r²SCAN single point with band energies, 2 runs (6 atoms, 360 k-points): 20 s (bands at 320 k-points) and 26 s (bands at 440 k-points) on 16 vCPUs (AMD EPYC).", "BoltzTraP2, band interpolation and Boltzmann transport, 2 runs (6 atoms, 3 bands): 6 s (163 irreducible k-points) and 7 s (440 irreducible k-points) on 4 vCPUs (AMD EPYC).", "Together these used 16 vCPU-minutes."]}}